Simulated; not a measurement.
{"material": "amorphous Ta₇₁Al₁₈Ba₁₁ oxide", "nominal_atomic_percent": {"Al": 5.71, "Ba": 3.49, "O": 68.3, "Ta": 22.5}, "how_its_cells_were_made": "The learned potential PET-MAD-S 1.6 cooled 6 melts of about 99 atoms (starting temperature 4000 to 4500 K) at 89 to 99 K/ps, with its pressure corrected to DFT's, to 45% of their starting temperature, and then to 300 K in a few ps. VASP, in r²SCAN+rVV10 without spin, then relaxed each glass's atoms and volume at 0 K. Springs kept the hot anions from pairing. So fast a quench leaves more disorder than a real glass has, and the composition may really crystallise or unmix.", "cell": "Number 4 of 6. One cell's values scatter about the glass's.", "atoms_in_the_cell": {"Al": 6, "Ba": 4, "O": 68, "Ta": 22}, "structure": {"method": "A learned potential's quench, last relaxed in r²SCAN+rVV10 by our DFT code.", "cubic_cell_side_angstrom": 11.151, "positions_angstrom": {"Al": [[6.35, 7.75, 5.4], [6.46, 10.9, 10.47], [8.48, 5.55, 4.88], [10.45, 0.01, 2.41], [3.1, 5.79, 1.36], [3.2, 4.78, 6.9]], "Ba": [[3.78, 8.25, 8.9], [5.02, 8.7, 2.09], [0.44, 2.9, 0.4], [9.27, 8.35, 7.72]], "O": [[10.9, 9.88, 1.1], [2.06, 10.91, 4.58], [9.57, 1.46, 1.77], [11.09, 8.7, 3.48], [0.09, 10.74, 6.63], [0.92, 0.92, 2.12], [2.34, 8.53, 4.96], [9.51, 9.53, 5.28], [9.34, 10.77, 10.22], [2.87, 5.56, 10.79], [9.13, 2.06, 4.47], [3.03, 2.79, 10.89], [7.53, 0.14, 5.24], [7.43, 4.45, 3.63], [2.63, 7.32, 1.92], [7.62, 5.85, 1.25], [4.54, 10.91, 3.7], [4.95, 8.85, 5.66], [1.79, 5.8, 4.1], [0.07, 0.96, 9.05], [9.88, 1.95, 6.9], [4.87, 10.52, 9.88], [7.27, 4.91, 6.12], [6.33, 7.37, 7.29], [3.11, 6.61, 6.87], [0.05, 6.86, 1.28], [9.39, 6.45, 3.55], [9.84, 4.68, 5.63], [0.72, 3.24, 4.51], [4.88, 6.08, 1.48], [9.45, 8.05, 10.38], [7.23, 4.03, 9.09], [5.97, 2.6, 5.31], [1.32, 4.93, 6.54], [3.1, 2.11, 3.48], [7.3, 0.94, 9.41], [8.93, 10.15, 2.64], [4.98, 4.07, 3.13], [10.67, 4.08, 8.26], [5.04, 4.71, 6.92], [7.16, 9.64, 0.23], [9.01, 2.62, 9.95], [7.53, 3.22, 1.06], [5.09, 2.47, 9.43], [10.76, 0.14, 4.22], [9.78, 4.18, 2.28], [3.57, 4.19, 5.23], [6.9, 1.62, 3.02], [8.78, 10.94, 7.47], [5.92, 1.17, 0.27], [2.66, 0.69, 9.2], [6.93, 8.69, 3.85], [2.62, 10.21, 7.14], [8.84, 7.9, 1.79], [2.32, 9.73, 2.23], [9.85, 5.12, 10.9], [0.23, 7.87, 6.16], [5.5, 3.98, 0.12], [1.86, 8.59, 10.69], [2.95, 4.0, 8.41], [5.15, 5.72, 9.24], [4.8, 0.44, 6.13], [5.57, 6.36, 4.6], [8.15, 7.28, 5.41], [8.44, 6.01, 8.38], [2.27, 4.36, 1.99], [1.48, 2.13, 6.84], [3.53, 0.53, 1.02]], "Ta": [[1.72, 6.82, 5.62], [11.11, 3.57, 6.32], [6.5, 5.61, 7.87], [1.42, 0.57, 7.74], [9.56, 6.0, 1.62], [2.33, 3.82, 3.79], [8.81, 8.48, 3.73], [4.0, 1.12, 10.43], [3.9, 4.27, 9.95], [9.21, 4.53, 9.29], [5.62, 4.5, 4.96], [9.08, 9.31, 0.43], [1.25, 8.44, 1.22], [9.41, 0.47, 5.63], [2.6, 0.41, 2.68], [8.56, 2.66, 2.78], [6.19, 4.75, 1.78], [6.85, 2.62, 10.48], [9.29, 0.89, 8.9], [3.73, 10.21, 5.54], [0.54, 9.57, 4.99], [6.0, 0.94, 4.55]]}}, "density": {"method": "The volume that VASP's r²SCAN+rVV10 gave after the learned potential's quench.", "known_error": "It was 4% from the measured density (root mean square) in 45 oxide glasses and dense films.", "g_per_cm3": 6.92}, "thermal_conductivity": {"method": "Calculated by the harmonic theory of Allen and Feldman, in r²SCAN+rVV10 without spin, by our plane-wave PAW DFT code. That relaxed the cell's atoms again at its volume, to 0.003 eV/Å, and found its force constants by perturbation theory, at 500 eV and Γ. They were interpolated to 4×4×4 wavevectors, with the long-ranged forces of the Born charges. A mode's diffusivity sums its couplings to the others by the heat flux, and we gave that sum's delta function a Gaussian's standard deviation of 1.2 meV, which is four spacings of the lower half of the modes. The modes have Bose–Einstein statistics, and the structure is frozen at every temperature. Anharmonicity, the long free paths of sound waves, any electrons' heat and a film's interfaces are left out.", "known_error": "It usually reads low, and it failed its check on films. For about 55 bulk oxide glasses at room temperature, it gave a median 0.8 of the measured value, and 0.65 to 1.1 for eight in ten. About a quarter of those were measured as diffusivities, which we multiplied by our own heat capacities. For 19 oxide and nitride films the median was 0.8 too, but that range was 0.5 to 1.6, and it predicted the changes between one laboratory's films no better than assuming none. In–Zn and In–Ga–Zn oxides read 0.45 to 0.75, and no oxide of Hf or Zr could be checked. Other temperatures are nearly unchecked, and the cold values can be much lower still, as Si₃N₄'s was at 100 K.", "at_300_k_w_per_m_k": 0.626, "along_x_y_and_z_at_300_k_w_per_m_k": [0.617, 0.66, 0.602], "by_temperature_w_per_m_k": {"100 K": 0.322, "150 K": 0.433, "200 K": 0.516, "250 K": 0.579, "300 K": 0.626, "400 K": 0.689, "500 K": 0.725, "600 K": 0.748}}, "dielectric_response": {"method": "Perturbation theory in r²SCAN+rVV10 by our DFT code, on a shifted 2×2×2 mesh, with the ions' part from the harmonic modes at Γ. One soft mode can dominate that part in a cell.", "known_error": "These weren't themselves checked against measurements. In 356 oxide cells both constants were a median 2% above those of a method in VASP, whose static constant erred by about 25% against measured oxides. That one was 1.6 to 1.8 times too high for five of nine films with much La or Zr, and only 0.4 to 0.6 of the four highest measured constants, those of Nb₂O₅, SrTa₂O₆, LaLuO₃ and a bismuth borate.", "electronic_dielectric_constant": 3.92, "static_dielectric_constant": 17.2, "mean_born_charges_e": {"Al": 3.11, "Ba": 2.94, "O": -2.33, "Ta": 5.83}}, "run_times": ["r²SCAN+rVV10 relaxation, perturbation theory with a field and Allen–Feldman sums in our DFT code (100 atoms): 552 s on 16 vCPUs (AMD EPYC)."]}